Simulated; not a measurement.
{"formula": "Ba2Ti3Ru4O18", "space_group": "P2_1/c", "property": "electric field gradients and quadrupole couplings", "method": {"name": "r²SCAN", "program": "dft", "known_error": "In our tests on 74 crystals, none a known magnet or with a U, 83 quadrupole couplings lay typically 10% from the measured ones, but small ones can be far off, and in four salts with nearly degenerate d orbitals Fe's Mössbauer splittings were mostly 1.6 to 3 times too large."}, "notes": ["The gradients are for atoms at rest. Vzz is the tensor's principal value of largest size. A coupling is the size of eQVzz/h, for the isotope's tabulated quadrupole moment Q (Stone, IAEA, INDC(NDS)-0833, 2021). A site's number counts its element's sites in the structure's order.", "The gradients are those of the magnetic state, whose order, uneven filling of the orbitals or slight distortion can give a site a gradient or an asymmetry that the structure's symmetry forbids. Where it makes a site's atoms differ, the largest is given. An NQR line leaves out the hyperfine field of that order, which would split it.", "The remaining notes are on the crystal's structure and ground state.", "r²SCAN can choose the wrong magnetic order, or give one to a crystal that really has none."], "caution": "Some of these results are doubtful; see the notes after them.", "values": {"sites": {"Ba": {"Vzz_1e21_V_per_m2": 3.85, "asymmetry": 0.98, "isotope": "137Ba", "quadrupole_coupling_size_MHz": 22.0, "highest_NQR_line_MHz": 12.6}, "Ti1": {"Vzz_1e21_V_per_m2": -4.22, "asymmetry": 0.61, "Vzz_axis": "towards a neighbouring O", "isotope": "49Ti", "quadrupole_coupling_size_MHz": 25.2, "highest_NQR_line_MHz": 5.19}, "Ti2": {"Vzz_1e21_V_per_m2": 3.08, "asymmetry": 0.74, "Vzz_axis": "at 69° to its shortest bond (to O)", "isotope": "49Ti", "quadrupole_coupling_size_MHz": 18.4, "highest_NQR_line_MHz": 3.72}, "Ru1": {"Vzz_1e21_V_per_m2": 4.8, "asymmetry": 0.63, "isotope": "101Ru", "quadrupole_coupling_size_MHz": 53.4, "highest_NQR_line_MHz": 15.0}, "Ru2": {"Vzz_1e21_V_per_m2": 7.76, "asymmetry": 0.59, "isotope": "101Ru", "quadrupole_coupling_size_MHz": 86.3, "highest_NQR_line_MHz": 24.4}, "O1": {"Vzz_1e21_V_per_m2": 7.04, "asymmetry": 0.06, "isotope": "17O", "quadrupole_coupling_size_MHz": 4.36, "highest_NQR_line_MHz": 1.31}, "O2": {"Vzz_1e21_V_per_m2": 7.01, "asymmetry": 0.21, "isotope": "17O", "quadrupole_coupling_size_MHz": 4.34, "highest_NQR_line_MHz": 1.29}, "O3": {"Vzz_1e21_V_per_m2": 7.89, "asymmetry": 0.32, "isotope": "17O", "quadrupole_coupling_size_MHz": 4.88, "highest_NQR_line_MHz": 1.44}, "O4": {"Vzz_1e21_V_per_m2": 4.68, "asymmetry": 0.64, "isotope": "17O", "quadrupole_coupling_size_MHz": 2.9, "highest_NQR_line_MHz": 0.814}, "O5": {"Vzz_1e21_V_per_m2": 5.32, "asymmetry": 0.38, "isotope": "17O", "quadrupole_coupling_size_MHz": 3.29, "highest_NQR_line_MHz": 0.961}, "O6": {"Vzz_1e21_V_per_m2": 5.41, "asymmetry": 0.13, "isotope": "17O", "quadrupole_coupling_size_MHz": 3.35, "highest_NQR_line_MHz": 1.0}, "O7": {"Vzz_1e21_V_per_m2": 4.87, "asymmetry": 0.48, "isotope": "17O", "quadrupole_coupling_size_MHz": 3.02, "highest_NQR_line_MHz": 0.869}, "O8": {"Vzz_1e21_V_per_m2": 5.25, "asymmetry": 0.48, "isotope": "17O", "quadrupole_coupling_size_MHz": 3.25, "highest_NQR_line_MHz": 0.935}, "O9": {"Vzz_1e21_V_per_m2": 8.06, "asymmetry": 0.84, "isotope": "17O", "quadrupole_coupling_size_MHz": 4.99, "highest_NQR_line_MHz": 1.35}}}, "structure": {"cell": {"a": 9.852, "b": 9.91, "c": 7.121, "beta": 110.77}, "sites": [["Ba", "4e", 0.1998, 0.0929, 0.6401], ["Ti", "2a", 0, 0, 0], ["Ti", "4e", 0.3807, 0.0126, 0.2705], ["Ru", "4e", 0.1121, 0.7494, 0.2319], ["Ru", "4e", 0.4883, 0.7427, 0.4915], ["O", "4e", 0.0224, 0.5887, 0.2643], ["O", "4e", 0.0699, 0.1636, 0.9206], ["O", "4e", 0.1064, 0.6733, 0.9725], ["O", "4e", 0.1932, 0.5701, 0.669], ["O", "4e", 0.3019, 0.6791, 0.3561], ["O", "4e", 0.3232, 0.1715, 0.3603], ["O", "4e", 0.4093, 0.0898, 0.0519], ["O", "4e", 0.4175, 0.5824, 0.0433], ["O", "4e", 0.4918, 0.6615, 0.7473]], "relaxed_in": "r²SCAN", "starting_structure": "a guess, made by putting other elements into another crystal's structure, and relaxing or resizing it with learned potentials"}, "ground_state": {"method": "r²SCAN", "program": "dft", "energy_above_hull_meV_per_atom": 0, "magnetic_order": "antiferromagnetic"}, "notes_on_the_results": {"notes": ["Where the asymmetry is near 1, Vzz's sign and axis say little.", "The remaining notes are on the crystal's structure and ground state.", "Without a U, the gap in r²SCAN of a compound with moments on an open d shell can be several times too narrow.", "The ground state leaves out spin–orbit coupling, which is strong on Ru, and can change or remove the moments, and with them the order and any gap."]}, "run_times": {"this_property": ["r²SCAN single point with electric field gradients (108 atoms, 36 k-points, spin-polarised): 6.5 min on 16 vCPUs (AMD EPYC)."]}}